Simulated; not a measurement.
{"formula": "VMn3Ga2C2", "space_group": "P3m1", "property": "altermagnetism and spin splitting", "method": {"name": "r²SCAN", "program": "dft", "known_error": "Its classing of a given order agreed with a second analysis for all 137 antiferromagnets in our tests, so it is as sure as the calculated order and structure."}, "notes": ["The remaining notes are on the crystal's structure and ground state.", "r²SCAN can give a metal moments that are too large, or that the real one lacks, and can choose the wrong order."], "caution": "The crystal's structure or ground state is in some doubt; see the notes after the results.", "values": {"is_altermagnet": false, "largest_spin_moment_within_a_sphere_μB": 2.56}, "structure": {"cell": {"a": 2.91, "c": 12.57}, "sites": [["V", "1a", 0, 0, 0], ["Mn", "1a", 0, 0, 0.3311], ["Mn", "1b", "1/3", "2/3", 0.4995], ["Mn", "1b", "1/3", "2/3", 0.827], ["Ga", "1a", 0, 0, 0.6636], ["Ga", "1b", "1/3", "2/3", 0.1658], ["C", "1c", "2/3", "1/3", 0.4154], ["C", "1c", "2/3", "1/3", 0.9133]], "relaxed_in": "r²SCAN", "starting_structure": "a calculated one from the Open Quantum Materials Database"}, "ground_state": {"method": "r²SCAN", "program": "dft", "energy_above_hull_meV_per_atom": 26, "magnetic_order": "antiferromagnetic", "kind_of_order_is_decided_in_this_method": false}, "notes_on_the_results": {"notes": ["In the calculated order, spins are parallel out to 3.97 Å, and opposed in all of the Mn2–Mn3 pairs at 4.12 Å and in none of the Mn1–Mn2 pairs at 4.92 Å. An element's sites are numbered as they come in the structure. The real crystal's pattern can be another.", "It isn't an altermagnet, since a translation takes one spin's atoms to the other's, which makes the two spins' bands the same at every k-point. None of the orders that were searched is one.", "The remaining notes are on the crystal's structure and ground state.", "The magnetic order is undecided, since the lowest states are too close to rank with confidence."]}}